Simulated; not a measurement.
{"property": "core-level binding energies and their shifts (XPS)", "surface": "α-cristobalite SiO₂(101) with 4.9 OCH₃ per nm²", "species": "EtSH (ethanethiol), after a reaction on the surface. It is split into C3H8S (with CH3 from the slab, with no bond to the surface) and H (bonded to the surface's O). Within the adsorbate 1 S–H bond opened. Within the slab 1 C–O bond opened.", "structure_from": "r²SCAN+rVV10 in our DFT code relaxed it, after a search with a learned potential. That search was for the whole adsorbate and met this product on the way, so other products may lie lower, and the barrier to it wasn't calculated. In that functional it lies at -1.12 eV from the clean slab and the free adsorbate.", "series": ["Core levels of the products of the adsorption of EtSH on α-cristobalite SiO₂(101), changing how the surface is ended"], "slab": "The slab was cut from the bulk crystal, with two sheets of tetrahedra. Its lowest layers are held at the bulk's places, and their cut bonds are capped with H. Its top was annealed with the learned potential PET-MAD-S 1.6, and r²SCAN+rVV10 then chose among several forms. Here its cell has 64 O, 32 Si, 38 H, 10 C and S in all, on 1.63 nm², which makes 0.61 of the added species per nm².", "definition": "A binding energy is the energy that takes one electron out of that atom's core shell, with the other electrons relaxed and the nuclei held, as in the main line of an X-ray photoelectron spectrum (XPS). It counts from the clean face's vacuum level, with the substrate's own lines held where they are on the clean face, as spectra are aligned in practice. A measured spectrum counts from the sample's Fermi level, and so lies several eV lower, so it's the distances between the lines here, the substrate's included, that compare with one. A shift is this line less the other, so that a positive one is a higher binding energy. Its initial-state part is the change in the depth of the shell's Kohn–Sham level without a hole, and its final-state part is the rest, which is negative where the hole is better screened. Satellites, multiplets and vibrations are left out.", "method": "Plane-wave PAW DFT in VASP 6.6.1, in r²SCAN, HSE06 and PBEsol, all on that one structure, with a cutoff of 450 eV, real-space projectors, Gaussian smearing of 0.05 eV, the Γ point, and the Coulomb kernel cut off across the vacuum. The PAW files are O, Si_GW, H, C and S_GW. Each energy is the difference of two self-consistent total energies, with and without the hole (ΔSCF). The hole is spherical and has no spin, and the rest of the core is frozen. The runs have no spin. The electron leaves the slab. Our own classical correction turns the thin slab, with a hole in every cell, into a thick solid with one hole. It treats the hole as a charge in a layered dielectric (after Komsa and Pasquarello, Phys. Rev. Lett. 110, 095505, 2013), whose permittivity is the slab's own answer to a field in r²SCAN. With a hole the bands' fillings are held, with few or no empty bands, so VASP's warnings of too few bands and of their order are expected. The energy is minimised until a step gains under 3 meV, or for at most 16 steps (twice, if those still gain over 30), in PBEsol from the ground state's orbitals, and then in each other functional from the last one's. That aims at the state which grows out of the ground state, though where the hole pulls an empty level down, electrons can drift into it. Charges are Bader's, from critic2, and count the hole's own. They're only a rough guide to a shift, since a hole makes its atom's basin swell, and the border between two atoms of one element moves easily. So a species' gain of Bader electrons overstates what the hole draws from the slab, most of all where its atom is bonded to the surface. A bond here is a distance within about 0.4 Å of the sum of two covalent radii.", "scale": "The calculation gives only differences, so each functional is made to match one measured line of each element, which no shift depends on: S 2p3/2 at 170.2 eV in H2S gas (as given by Jolly, 1980); C 1s at 290.84 eV in CH4 gas (as given by Wang and Chong, 2025); O 1s at 539.9 eV in H2O gas (as given by Ozaki et al., 2016); Si 2p3/2 at 107.1 eV in SiH4 gas (our estimate from the 107.3 eV that Ozaki et al., 2016 give for Si 2p, which we take for the doublet's centre).", "known_errors": "Our lab check was on OH, water and small molecules on oxides, half of them on TiO₂. r²SCAN missed 14 measured shifts between two lines of one element in one sample by 0.30 eV on average, or 11% of their mean size (HSE06 by 0.31 eV and PBEsol by 0.29 eV), and by 1.1 at most, and had the right sign in 14 of the 14 of 0.2 eV or more. It missed 4 distances between lines of unlike elements by 0.34 eV on average, or 0.16% (HSE06 by 0.26 eV and PBEsol by 0.53 eV), and by 0.5 at most. That met our own marks. It had no case like this one, with such a species on this sort of substrate, so these values' errors may be larger. On the molecules by which we chose the PAW files, r²SCAN's shifts differed on average from those of all-electron PySCF, whose whole core relaxes, by 0.29 eV for S (6%; 6 molecules; 0.05 eV in the final-state part alone), 0.05 eV for C (1%; 10 molecules; 0.03 eV in the final-state part alone), 0.03 eV for O (2%; 8 molecules; 0.05 eV in the final-state part alone) and 0.18 eV for Si (7%; 6 molecules; 0.11 eV in the final-state part alone). In tests on a few insulators and semiconductors, a line moved by 0.03 eV on average and 0.16 at most with the holes twice as far apart, at the same coverage (21 holes, in PBEsol); by 0.03 eV on average and 0.10 at most with a thicker slab (9 holes, in PBEsol); by 0.01 eV on average and 0.08 at most with a finer k-mesh (15 holes, in PBEsol); by 0.03 eV on average and 0.13 at most with a cutoff of 600 eV and exact projectors (9 holes, in r²SCAN). Between our thin slabs of one compound, the distance of the substrate's own lines from each other varies by up to about 0.4 eV (0.7 in SrTiO₃). No shift of a surface species from a free molecule was checked against measurements, and such a one also has the error of the face's vacuum level. The lines are for this coverage, and include the field of the species in the other cells. In three PBEsol tests outside metals, a quarter of the coverage moved a line by 0.14 to 0.37 eV, or 14 to 27% of the species' change to the vacuum level. A line also depends on its structure: bonds 0.02 Å shorter moved one molecule's Hf 4f by 0.22 eV.", "substrate": {"about": "Its own lines are of a hole on one atom near the clean slab's middle, which is only 5 Å under its outermost atoms, moved by their initial-state shifts to the mean of that element's atoms there.", "binding_energy_eV": {"Si 2p3/2": {"r²SCAN": 107.61, "HSE06": 107.63, "PBEsol": 107.39}, "O 1s": {"r²SCAN": 536.85, "HSE06": 536.8, "PBEsol": 536.86}}, "electronic_permittivity_in_the_slab's_middle_in_r²SCAN": 2.2, "change_of_the_vacuum_level_from_the_clean_face's_in_r²SCAN_eV": 0.06}, "lines": [{"line": "S 2p3/2", "atom": "S1", "which_is": "S in C2H5S, bonded to C, and to C of the surface", "atoms_like_it_with_itself": 1, "bond_lengths_ang": {"C": [1.82], "surface C": [1.8]}, "hydrogen_bonds": ["accepted from O, 2.12 Å from the H"], "height_over_the_clean_face's_outermost_heavy_atom_ang": 1.3, "binding_energy_eV": {"r²SCAN": 168.12, "HSE06": 168.13, "PBEsol": 168.18}, "shifts": [{"from": "free EtSH's S bonded to H and C", "eV": {"r²SCAN": -1.06, "HSE06": -1.06, "PBEsol": -1.03}, "initial-state_part_in_r²SCAN_eV": 0.06, "final-state_part_in_r²SCAN_eV": -1.12}], "in_r²SCAN": {"bader_charge_without_and_with_the_hole_e": [-0.03, 0.0], "species'_gain_of_bader_electrons_with_the_hole": 0.53, "correction_for_the_hole's_images_already_included_eV": 2.23}}, {"line": "C 1s", "atom": "C2", "which_is": "C in C2H5S, bonded to 2 H, C and S", "atoms_like_it_with_itself": 1, "bond_lengths_ang": {"H": [1.09, 1.09], "C": [1.52], "S": [1.82]}, "height_over_the_clean_face's_outermost_heavy_atom_ang": 1.0, "binding_energy_eV": {"r²SCAN": 290.37, "HSE06": 290.39, "PBEsol": 290.38}, "shifts": [{"from": "free EtSH's C bonded to 2 H, C and S", "eV": {"r²SCAN": -1.17, "HSE06": -1.16, "PBEsol": -1.21}, "initial-state_part_in_r²SCAN_eV": -0.23, "final-state_part_in_r²SCAN_eV": -0.94}], "in_r²SCAN": {"bader_charge_without_and_with_the_hole_e": [-0.1, -1.08], "species'_gain_of_bader_electrons_with_the_hole": 0.2, "correction_for_the_hole's_images_already_included_eV": 2.23}}, {"line": "C 1s", "atom": "C3", "which_is": "C in C2H5S, bonded to 3 H and C", "atoms_like_it_with_itself": 1, "bond_lengths_ang": {"H": [1.09, 1.09, 1.09], "C": [1.52]}, "height_over_the_clean_face's_outermost_heavy_atom_ang": 1.9, "binding_energy_eV": {"r²SCAN": 289.89, "HSE06": 289.88, "PBEsol": 289.87}, "shifts": [{"from": "free EtSH's C bonded to 3 H and C", "eV": {"r²SCAN": -1.01, "HSE06": -1.03, "PBEsol": -1.05}, "initial-state_part_in_r²SCAN_eV": -0.22, "final-state_part_in_r²SCAN_eV": -0.79}], "in_r²SCAN": {"bader_charge_without_and_with_the_hole_e": [0.04, -1.1], "species'_gain_of_bader_electrons_with_the_hole": 0.12, "correction_for_the_hole's_images_already_included_eV": 2.3}}, {"line": "C 1s", "atom": "C4", "which_is": "surface C bonded to 3 H, and to S of the species", "atoms_like_it_with_itself": 1, "bond_lengths_ang": {"H": [1.09, 1.09, 1.09], "species S": [1.8]}, "height_over_the_clean_face's_outermost_heavy_atom_ang": 0.8, "binding_energy_eV": {"r²SCAN": 290.17, "HSE06": 290.16, "PBEsol": 290.13}, "in_r²SCAN": {"bader_charge_without_and_with_the_hole_e": [-0.16, -1.15], "correction_for_the_hole's_images_already_included_eV": 2.21}}, {"line": "O 1s", "atom": "O5", "which_is": "surface O bonded to H and Si", "atoms_like_it_with_itself": 1, "bond_lengths_ang": {"H": [0.98], "Si": [1.61]}, "hydrogen_bonds": ["donated to S, 2.12 Å from the H"], "height_over_the_clean_face's_outermost_heavy_atom_ang": -1.3, "binding_energy_eV": {"r²SCAN": 536.53, "HSE06": 536.5, "PBEsol": 536.51}, "shifts": [{"from": "the substrate's own line", "eV": {"r²SCAN": -0.32, "HSE06": -0.3, "PBEsol": -0.35}, "initial-state_part_in_r²SCAN_eV": -0.41, "final-state_part_in_r²SCAN_eV": 0.09}], "in_r²SCAN": {"bader_charge_without_and_with_the_hole_e": [-1.49, -0.87], "correction_for_the_hole's_images_already_included_eV": 2.05}}], "agreement_of_the_functionals": {"shifts_whose_sign_they_agree_on": 4, "shifts_whose_sign_they_disagree_on": 0, "their_mean_span": "0.04 eV, or 4% of the shifts' mean size"}, "clean_face's_top_atoms'_binding_energies_in_r²SCAN_eV": ["C bonded to 3 H and O, 0.0 Å deep: 291.12", "O bonded to C and Si, 0.8 Å deep: 537.05", "O bonded to 2 Si, 2.3 Å deep: 537.03", "O bonded to C and Si, 1.3 Å deep: 537.11", "O bonded to 2 Si, 2.7 Å deep: 536.99"], "structure": {"about": "In Å, with z along the outward normal. The atoms with lines are numbered, and the rest of the species and the slab's nearest atoms follow.", "cell_ang": [[12.857, 0.0, 0.0], [-2.052, 12.692, 0.0], [0.0, 0.0, 22.0]], "atoms": ["S1 0.00 0.00 0.00", "C2 -1.47 -1.00 -0.39", "C3 -1.66 -2.20 0.52", "C4 1.31 -1.11 -0.56", "O5 -0.27 1.52 -2.69", "H -2.53 -2.78 0.20", "H -0.79 -2.86 0.48", "H -1.80 -1.88 1.55", "H -1.39 -1.30 -1.44", "H -2.30 -0.30 -0.31", "H -0.14 1.05 -1.83", "H 1.47 -1.92 0.15", "H 2.22 -0.51 -0.65", "H 1.07 -1.51 -1.54", "Si -0.28 0.79 -4.12", "H -3.88 -1.53 -1.52", "H 0.81 3.50 -1.67", "O 0.32 1.85 -5.18", "H -1.48 -5.22 -0.36", "H -0.15 -4.61 -1.37", "O -1.77 0.34 -4.58", "O 0.61 -0.57 -4.14", "O -0.51 -2.89 -3.58", "H -5.14 -1.85 -0.32", "O -2.09 -4.39 -2.12", "C -4.88 -1.94 -1.37", "C -1.12 -5.13 -1.38", "H -2.54 3.16 -1.67", "H -4.88 -2.99 -1.67", "H 3.34 -3.43 -1.22", "H 4.33 -2.06 -0.65", "O 3.69 -1.90 -2.58", "Si 1.06 3.28 -5.13", "C 4.12 -2.72 -1.50"]}, "run_times": ["the ground state of a slab in VASP, in PBEsol and then r²SCAN and then HSE06, with its answer to a field (145 atoms): 1,452 s on 16 vCPUs (AMD EPYC).", "a core hole of a slab in VASP, in PBEsol and then r²SCAN and then HSE06, 5 runs (145 atoms): 618 to 861 s each on 16 vCPUs (AMD EPYC, Intel Xeon)."]}